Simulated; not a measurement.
{"formula": "AgScMo2O8", "space_group": "P-3m1", "property": "Seebeck coefficient against doping and temperature", "of": {"carriers": "holes"}, "method": {"name": "Boltzmann equation at a constant relaxation time, on r²SCAN's bands with spin–orbit coupling", "program": "The DFT code and BoltzTraP2 26.3.1", "known_error": "In our only tests with gaps over 1 eV in r²SCAN, on three oxides and TiCoSb, whose gaps reach 2.2 eV, it fell short of all 14 measured coefficients, typically by a third."}, "notes": ["BoltzTraP2 interpolated the bands from 124 k-points that symmetry leaves distinct, and misses further points near the edges by about 1 meV.", "Each mass is that of one parabolic band with as many holes and the same conductivity or Seebeck coefficient.", "The values without an axis are for grains of all orientations side by side.", "While one sign of carrier conducts, the coefficient depends on how the relaxation time changes with energy, and not on its length. The second set of values has scattering in proportion to the density of states, which in doped crystals missed measurements by more, nearly always falling short, and sometimes had the wrong sign.", "Doping only moves the Fermi level in the static crystal's bands, which is crude at 10²¹ per cm³. Phonon drag and polarons are left out, and whether the crystal can be so doped or so heated isn't calculated.", "The remaining notes are on the crystal's structure and ground state.", "r²SCAN puts Cu's and Ag's filled d levels too high, so such a compound's gap is typically 0.8 to 1.5 eV too narrow, and can close."], "caution": "Some of these results are doubtful; see the notes after them.", "values": {"net_doping_per_cm3": [1e+18, 1e+19, 1e+20, 1e+21], "seebeck_coefficient_microvolt_per_K": {"300 K": [833, 635, 436, 234], "600 K": [858, 659, 461, 260], "900 K": [864, 666, 467, 266]}, "seebeck_coefficient_with_scattering_by_density_of_states_microvolt_per_K": {"300 K": [878, 680, 481, 280], "600 K": [893, 694, 496, 295], "900 K": [892, 694, 495, 294]}, "seebeck_coefficient_by_axis_microvolt_per_K": {"a": {"300 K": [826, 628, 429, 226], "600 K": [847, 648, 450, 248], "900 K": [856, 657, 458, 257]}, "c": {"300 K": [841, 642, 444, 243], "600 K": [868, 669, 471, 270], "900 K": [872, 673, 474, 273]}}, "conductivity_over_relaxation_time_1e18_per_ohm_m_s": {"300 K": [0.00045, 0.0045, 0.044, 0.42], "600 K": [0.00027, 0.0027, 0.027, 0.26], "900 K": [0.0002, 0.002, 0.019, 0.19]}, "conductivity_over_relaxation_time_by_axis_1e18_per_ohm_m_s": {"a": {"300 K": [0.00034, 0.0034, 0.034, 0.32], "600 K": [0.00019, 0.0019, 0.019, 0.18], "900 K": [0.00013, 0.0013, 0.013, 0.13]}, "c": {"300 K": [0.00065, 0.0065, 0.065, 0.62], "600 K": [0.00042, 0.0042, 0.042, 0.41], "900 K": [0.00032, 0.0032, 0.032, 0.31]}}, "fermi_level_below_the_valence_band_top_eV": {"300 K": [-0.22, -0.17, -0.11, -0.04], "600 K": [-0.47, -0.35, -0.23, -0.11], "900 K": [-0.73, -0.55, -0.37, -0.19]}, "conductivity_mass_in_electron_masses": {"300 K": [63, 63, 63, 67], "600 K": [100, 100, 110, 110], "900 K": [140, 140, 140, 150]}, "seebeck_mass_in_electron_masses": {"300 K": [14, 14, 14, 13], "600 K": [8.4, 8.4, 8.3, 7.9], "900 K": [5.9, 5.9, 5.9, 5.6]}, "highest_power_factor_over_relaxation_time_1e10_W_per_m_K2_s": {"300 K": 2.3, "600 K": 1.7, "900 K": 1.3}, "doping_at_that_power_factor_per_cm3": {"300 K": 1e+21, "600 K": 1e+21, "900 K": 1e+21}, "seebeck_coefficient_at_that_power_factor_microvolt_per_K": {"300 K": 234, "600 K": 260, "900 K": 266}, "gap_of_these_bands_eV": 3.11}, "structure": {"cell": {"a": 5.808, "c": 6.399}, "sites": [["Ag", "1a", 0, 0, 0], ["Sc", "1b", 0, 0, 0.5], ["Mo", "2d", "1/3", "2/3", 0.2128], ["O", "2d", "1/3", "2/3", 0.9452], ["O", "6i", 0.1648, 0.8352, 0.3014]], "relaxed_in": "r²SCAN", "starting_structure": "a calculated one from the Alexandria database"}, "ground_state": {"method": "r²SCAN", "program": "dft", "energy_above_hull_meV_per_atom": 24, "magnetic_order": "none"}, "notes_on_the_results": {"notes": ["The holes are so heavy that they may hop rather than move in bands, which the calculation assumes.", "The bands have a gap of 3.11 eV, against a gap of 3.20 eV without spin–orbit coupling.", "Within 0.3 eV of their top, the valence bands have maxima at Γ (one valley) and at Γ (one valley, 0.07 eV lower).", "The highest power factor is sought among the dopings of 10¹⁷ to 10²¹ per cm³ that give the coefficient the carriers' own sign, and leave the Fermi level within 0.5 eV of the gap. At 300, 600 and 900 K it is still rising at one of those limits."]}, "run_times": {"this_property": ["r²SCAN+SOC single point with band energies, 2 runs (12 atoms, 4×4×4 k-mesh): 12 s (bands at 38 k-points) and 22 s (bands at 122 k-points) on 16 vCPUs.", "BoltzTraP2, band interpolation and Boltzmann transport (12 atoms, 13 bands, 124 irreducible k-points): 5 s on 4 vCPUs (Intel Xeon).", "BoltzTraP2, band interpolation and search for valleys (12 atoms, 13 bands, 124 irreducible k-points): 2 s on 4 vCPUs (AMD EPYC).", "Together these used 9.5 vCPU-minutes."]}}